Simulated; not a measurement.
{"formula": "Zn2MoO4(Se0.5Te0.5O3)", "space_group": "P2_1", "property": "random alloy", "of": {"alloy": "Zn2MoO4(Se1-xTexO3)", "x": 0.5}, "method": {"name": "r²SCAN on a special quasirandom cell of 110 atoms, at 0 K and without the entropy of mixing; the gap is HSE06's without spin–orbit coupling, self-consistent on one k-point, plus what a dense mesh adds in the end members, and with degenerate band edges averaged", "program": "The DFT code, and icet 4.0 for the arrangement", "known_error": "In our tests on 35 oxides of early transition metals to which it gave over 4 eV, HSE06's gap was always wider than the measured one, mostly an edge of absorption, by 1.0 eV on average; in 15 alloys, mostly of tetrahedral semiconductors, its bowing was 0.2 eV off on average."}, "notes": ["In our tests two codes' mixing energies differed by up to 1.3 meV per atom, which here would be 0.06 eV in the interaction parameter.", "The cell has only 10 shared sites, so it is a rough stand-in for a random alloy.", "The distances are means over each shared site's 3 nearest atoms.", "Coordinates of k are in the reciprocal axes of the conventional cell."], "values": {"band_gap_eV": 4.99, "band_gap_with_spin_orbit_eV": 4.99, "gap_type": "direct", "valence_top_at": "near k = (0.01, 0.17, −0.05)", "conduction_bottom_at": "near k = (0.01, 0.17, −0.05)", "gaps_to_the_conduction_edge_at_other_points_eV": {"zone-boundary point k = (0, 0.5, 0.5)": 5.06}, "bowing_at_this_x_eV": 0.46, "end_members_gaps_in_this_structure_eV": {"Zn2MoO4(SeO3)": 5.35, "Zn2MoO4(TeO3)": 4.86}, "mixing_energy_meV_per_atom": -0.7, "interaction_parameter_eV_per_shared_site": -0.03, "formation_energy_eV_per_atom": -1.66, "density_g_per_cm3": 4.75, "volume_Å3_per_atom": 14.03, "volume_above_vegards_law_percent": -0.1, "mean_nearest_neighbour_distances_Å": {"Se–O": 1.72, "Te–O": 1.89}}, "structure": {"cell": {"a": 5.151, "b": 8.359, "c": 7.262, "beta": 99.12}, "sites": [["Zn", "2a", 0.0284, 0, 0.2669], ["Zn", "2a", 0.4445, 0.1766, 0.9846], ["Mo", "2a", 0.4252, 0.6675, 0.4831], [{"Se": 0.5, "Te": 0.5}, "2a", 0.026, 0.8845, 0.8715], ["O", "2a", 0.1781, 0.3449, 0.9527], ["O", "2a", 0.2049, 0.699, 0.8743], ["O", "2a", 0.2216, 0.5173, 0.5528], ["O", "2a", 0.2485, 0.8474, 0.4478], ["O", "2a", 0.2554, 0.9839, 0.0489], ["O", "2a", 0.2898, 0.191, 0.3431], ["O", "2a", 0.4879, 0.1085, 0.7332]], "relaxed_in": "r²SCAN", "starting_structure": "one between the relaxed Zn2MoO4(SeO3) and Zn2MoO4(TeO3), both begun in the structure of Zn2MoO4(SeO3), which is a measured one from the Crystallography Open Database"}, "ground_state": {"method": "r²SCAN", "program": "dft", "energy_above_hull_meV_per_atom": 0}, "notes_on_the_results": {"notes": ["The structure is the supercell's average, in Zn2MoO4(SeO3)'s symmetry, and the atoms lie up to 0.13 Å from its sites. A learned potential took the relaxation's first steps, and DFT finished it.", "The formation energy is relative to hcp Zn, bcc Mo, trigonal Se, trigonal Te and O₂ molecules.", "The ZnMoO₄ on the hull lies 2 meV per atom below a measured form, which is in space group P-1 (COD 1528282)."]}, "run_times": {"this_property": ["The learned potential PET-MAD, first guess at the structure, which DFT may not use, 2 runs (22 atoms): 18 to 19 s each on 4 vCPUs (AMD EPYC).", "r²SCAN single point (22 atoms, 36 k-points, spin-polarised): 33 s on 4 vCPUs (AMD EPYC).", "r²SCAN single point (22 atoms, 126 k-points): 12 s on 16 vCPUs (AMD EPYC).", "r²SCAN relaxation (22 atoms, 36 k-points, 6 steps): 14 s on 16 vCPUs (AMD EPYC).", "r²SCAN single point with band energies (22 atoms, 36 k-points, bands at 94 k-points): 38 s on 16 vCPUs (Intel Xeon).", "r²SCAN single point with band energies, 2 runs (22 atoms, 36 k-points): 16 s (bands at 8 k-points) and 17 s (bands at 12 k-points) on 4 vCPUs (AMD EPYC).", "r²SCAN single point, 4 runs (22 atoms): from 21 s (40 k-points) to 40 s (36 k-points, spin-polarised) on 4 vCPUs (AMD EPYC), summing to 2.0 min.", "r²SCAN single point (22 atoms, 120 k-points): 15 s on 16 vCPUs (AMD EPYC).", "r²SCAN relaxation, 3 runs: from 12 s (22 atoms, 20 k-points, 7 steps) to 78 s (110 atoms, 2×2×2 k-mesh, 6 steps) on 16 vCPUs (AMD EPYC), summing to 1.8 min.", "r²SCAN single point with band energies, 2 runs: 20 s (110 atoms, 1 k-point, bands at 3 k-points) and 28 s (22 atoms, 36 k-points, bands at 95 k-points) on 16 vCPUs (AMD EPYC).", "r²SCAN single point with band energies, 3 runs (22 atoms): from 9 s (5 k-points, bands at 2 k-points) to 17 s (36 k-points, bands at 14 k-points) on 4 vCPUs (AMD EPYC), summing to 36 s.", "The learned potential PET-MAD, relaxations of the shaken end members, with the choice of their supercell (110 atoms): 1.8 min on 4 vCPUs (AMD EPYC).", "HSE06 single point with band energies, 4 runs (22 atoms, bands at 2 k-points): from 23 s (5 k-points) to 43 s (20 k-points) on 16 vCPUs (AMD EPYC), summing to 2.0 min.", "icet and the learned potential PET-MAD, search for a special quasirandom structure, and its relaxation to start DFT from (110 atoms): 2.0 min on 4 vCPUs (AMD EPYC).", "r²SCAN+SOC single point with band energies, 2 runs (22 atoms, 5 k-points, bands at 2 k-points): 27 to 30 s each on 4 vCPUs (AMD EPYC).", "HSE06 single point with unfolded bands (110 atoms, 1 k-point, bands at 2 k-points): 32 min on 16 vCPUs (AMD EPYC).", "Together these used 11 vCPU-hours.", "Its runs, timed or not, include those on its pure end members."]}}